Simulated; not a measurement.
{"title": "Later ligand exchange, on hydroxylated rutile SnO₂(110), with 4.7 terminal OH and 4.7 bridging OH per nm²: first GaMe₃ binds at O–H and loses Me as CH₄; and in this step the grafted group loses Me as CH₄ to another O–H", "sort": "later ligand exchange", "process": "Steps of this sort occur in a precursor's half-cycle of atomic layer deposition. These molecules and this surface are one of many combinations that were calculated for comparison, and need not be a working process.", "equation": "O–H* + O–GaMe₂* → (O)₂GaMe* + CH₄", "notation": "A star marks what is bound to the surface. The atoms before a grafted atom count the surface's hydrogens that its ligands have taken, and it may be bonded to more. Me is methyl.", "surface": "hydroxylated rutile SnO₂(110), with 4.7 terminal OH and 4.7 bridging OH per nm², carrying the product of O–H* + GaMe₃ → O–GaMe₂* + CH₄. Its Ga atom is bonded to one O and one OH of the face's own", "molecules": ["GaMe₃, trimethylgallium (TMGa)", "CH₄, methane"], "series": [{"series": "on several surfaces: first GaMe₃ binds at X–H and loses Me as CH₄; and in this step the grafted group loses Me as CH₄ to another X–H", "what_changes": "the surface", "here": "hydroxylated rutile SnO₂(110), with 4.7 terminal OH and 4.7 bridging OH per nm²"}, {"series": "on hydroxylated rutile SnO₂(110), with 4.7 terminal OH and 4.7 bridging OH per nm²: first MMe₃ binds at O–H and loses Me as CH₄; and in this step the grafted group loses Me as CH₄ to another O–H", "what_changes": "the central atom M", "here": "Ga"}, {"series": "on hydroxylated rutile SnO₂(110), with 4.7 terminal OH and 4.7 bridging OH per nm²: first GaL₃ binds at O–H and loses L as HL; and in this step the grafted group loses L as HL to another O–H", "what_changes": "the ligand L", "here": "Me"}, {"series": "on hydroxylated rutile SnO₂(110), with 4.7 terminal OH and 4.7 bridging OH per nm²: GaMe₃ loses one Me after another, the first as it arrives from the gas", "what_changes": "the number of ligands already lost", "here": 1}], "method": {"slab": "The slab was cut from the bulk crystal, with 4 trilayers, of which the lowest 2 are held. Water was split on it, at places that were sought with the learned potential PET-MAD and ranked in r²SCAN+rVV10. Its back has the same ending, which is held too. The cell has r²SCAN+rVV10's own lattice constants. Binding on this face changes with the number of layers. On the bare slab, split water is bound about 0.1 eV (6%) more weakly than with five or six. For this record DFT relaxed all but the 90 held atoms of the slab's 188 (GaSn₄₈C₂H₂₉O₁₀₈), in a periodic cell of 11.71 by 11.71 Å at 70° (1.29 nm²) that is 30 Å high.", "dft": "Plane-wave PAW DFT in our DFT code, with a cutoff of 540 eV (around which the plane waves fade out), the Γ point alone, Gaussian smearing of 0.01 eV and a dipole correction. Each gas is one molecule in a box, at the same cutoff. Structures were converged on r²SCAN+rVV10's own forces, to 0.03 eV/Å unless a doubt says otherwise, by our optimiser, in which a learned potential only chooses the next point. Each energy is then a single point with a search for lower electronic states, magnetic ones included. The values in HSE06-D3(BJ), rev-vdW-DF2, RPBE and ωB97M-V are such single points on r²SCAN+rVV10's structures, and not those methods' own minima or saddles. RPBE has no dispersion term, so can put a state that dispersion binds, as it does a large adsorbed molecule, far too high.", "search": "Paths were searched with the potential PET-MAD (PET-MAD-S 1.6, learned from r²SCAN without spin), with D3(BJ) added. From 20 choices of reacting atoms it relaxed 201 poses with the bonds half made, tried to climb from 32 of them to saddles, and drove the bonds from 20 other starts, and found 44 paths, repeats included. The choices were of these sorts: at an OH bonded to one Ga and one Sn, with that group's own hydrogen; at an OH bonded to two Sn, with that group's own hydrogen; at an OH bonded to one Sn, with that group's own hydrogen; at an OH bonded to two Sn, with the proton of a neighbour, an OH bonded to one Sn; at an OH bonded to one Ga and one Sn, with the proton of a neighbour, an OH bonded to one Sn; at an OH bonded to one Sn, with the proton of a neighbour, an OH bonded to two Sn. A second learned potential made 180 further searches for saddles. 9 of the lowest paths were then tried in DFT. The record gives one that runs downhill from the gas if there is one, and otherwise the lowest, preferring those without side reactions. Each saddle has a negative curvature in DFT, and was followed down on both sides. A lower path, or another reaction altogether, may exist.", "zero_point_terms": "They are harmonic, from the vibrations of 17 atoms at and around the reacting bonds, with all the others held. Each is for r²SCAN+rVV10's own states, and needn't suit a method whose value is between others."}, "known_errors": ["This sort of step missed our check against measurements. Against 4 measured apparent activation energies, of silanes with silica's OH and of water with Al–CH₃, with zero-point terms added, r²SCAN+rVV10 was off by 0.27 eV on average (31% of their mean size), and too low in 2. On the same structures the error was 0.26 eV (30%) in HSE06-D3(BJ), 0.28 eV (33%) in rev-vdW-DF2, 0.48 eV (56%) in RPBE. Of 5 differences over 0.3 eV between those cases, r²SCAN+rVV10 had the right sign in 3, and was off by 0.45 eV (55%) on average. One reference was measured in supercritical CO₂, and one is our slope through two measured rates. No barrier of a metal precursor, or on a nitride, was checked. As a rough test of energies, one molecule's ligand exchanges in r²SCAN+rVV10 released this share of a whole cycle's measured heat, which includes the film's condensation: 72% for Al₂O₃.", "In 97 random steps of this kind, searched with one potential, a second search with twice the tries found a path more than 0.1 eV lower, or one with no barrier, in 16, where barriers averaged 0.9 eV. Three slower ones hadn't ended, and neither search can find a mechanism that wasn't among its routes.", "On our structures, mostly of non-metals, VASP's single points repeated 133 of r²SCAN+rVV10's barriers to 0.008 eV on average (1% of their mean size), and 159 reaction energies to 0.012 eV (1%). A finer k-mesh moved such values by under 0.01 eV on average (under 1%), and by 0.17 eV at most.", "Energies are electronic ones, extrapolated to no smearing, with no zero-point, thermal or entropy terms and no spin–orbit coupling. They hold for this slab and coverage, and the slab's size wasn't varied for this case."], "doubts": ["Some of these results are doubtful; see the notes after them."], "reacting_bonds": {"site_and_mechanism": "at an OH bonded to one Ga and one Sn, with the proton of a neighbour, an OH bonded to one Sn", "bonds_to_form": ["H174–C181"], "bonds_to_break": ["O173–H174", "Ga180–C181"]}, "outcome": "One saddle was found on the path.", "values": [{"quantity": "barrier", "definition": "The energy of the saddle less that of the surface before the step. The path itself starts 0.20 eV above the latter, and no barrier between those two was calculated.", "eV": {"r²SCAN+rVV10": 1.28, "HSE06-D3(BJ)": 1.36, "rev-vdW-DF2": 1.22, "RPBE": 1.23, "ωB97M-V": 1.48}, "agreement": "The slab's 4 methods with dispersion span 0.26 eV, or 20% of r²SCAN+rVV10's value.", "zero_point_term_to_add_eV": {"r²SCAN+rVV10": -0.14}}, {"quantity": "reverse barrier", "definition": "The energy of the saddle less that of the path's end.", "eV": {"r²SCAN+rVV10": 0.61, "HSE06-D3(BJ)": 0.64, "rev-vdW-DF2": 0.62, "RPBE": 0.74, "ωB97M-V": 0.76}, "agreement": "The slab's 4 methods with dispersion span 0.15 eV, or 25% of r²SCAN+rVV10's value.", "zero_point_term_to_add_eV": {"r²SCAN+rVV10": -0.09}}, {"quantity": "reaction energy", "definition": "The energy of the products apart less that of the surface before the step. It's negative where the step releases energy. The surface after was relaxed from this path's end, and may not be in its lowest form.", "eV": {"r²SCAN+rVV10": 0.69, "HSE06-D3(BJ)": 0.77, "rev-vdW-DF2": 0.52, "RPBE": 0.06, "ωB97M-V": 0.79}, "agreement": "The slab's 4 methods with dispersion agree on the sign, and span 0.27 eV, or 39% of r²SCAN+rVV10's value. RPBE, without dispersion, has the same sign as r²SCAN+rVV10.", "zero_point_term_to_add_eV": {"r²SCAN+rVV10": -0.1}}, {"quantity": "reaction energy to the lowest product found", "definition": "The same equation's energy, to the lowest product of a separate search over sites and conformers, which a learned potential proposed and DFT relaxed. No path to that product was calculated. This case's series take this value. Its route or site, before it relaxed: at an OH bonded to one Sn, with the proton of a neighbour, an OH bonded to two Sn. In it O161 is bonded to Sn150, Sn147 and Ga180; O173 is bonded to H174, Ga180 and Sn144; Ga180 is bonded to C185, O170, O173, O160 and O161.", "eV": {"r²SCAN+rVV10": 0.28, "HSE06-D3(BJ)": 0.39, "rev-vdW-DF2": 0.18, "RPBE": -0.24, "ωB97M-V": 0.38}, "agreement": "The slab's 4 methods with dispersion agree on the sign, and span 0.21 eV, or 75% of r²SCAN+rVV10's value. RPBE, without dispersion, has the opposite sign to r²SCAN+rVV10."}, {"quantity": "reaction energy before anything leaves", "definition": "The energy of the path's end less that of the surface before the step.", "eV": {"r²SCAN+rVV10": 0.67, "HSE06-D3(BJ)": 0.72, "rev-vdW-DF2": 0.6, "RPBE": 0.49, "ωB97M-V": 0.72}, "agreement": "The slab's 4 methods with dispersion agree on the sign, and span 0.12 eV, or 18% of r²SCAN+rVV10's value. RPBE, without dispersion, has the same sign as r²SCAN+rVV10.", "zero_point_term_to_add_eV": {"r²SCAN+rVV10": -0.05}}, {"quantity": "desorption energy of what leaves", "definition": "The energy of the products apart less that of the path's end. It includes the surface's relaxation afterwards, and no barrier to it was searched for.", "eV": {"r²SCAN+rVV10": 0.02, "HSE06-D3(BJ)": 0.04, "rev-vdW-DF2": -0.08, "RPBE": -0.43, "ωB97M-V": 0.07}, "agreement": "The slab's 4 methods with dispersion disagree on the sign, and span 0.15 eV.", "zero_point_term_to_add_eV": {"r²SCAN+rVV10": -0.05}}], "rate_constants": {"about": "log₁₀ of rates in s⁻¹ over one saddle at one site, by harmonic transition-state theory. Each takes its method's energies, and r²SCAN+rVV10's quantum vibrations of the atoms that the zero-point terms cover, with those under 50 cm⁻¹ raised to that. The spread is that of the methods with dispersion. It isn't the whole error, since tunnelling, other paths, anharmonic motion and the other atoms' entropy are left out. None is given where a barrier is too low for the theory, or from a molecule that the method binds by under 3kT. They haven't been checked against measurements, and aren't rates of growth or etching.", "tables": [{"of": "From the surface before the step over the saddle.", "rates": [{"celsius": 100, "log10_per_second": {"r²SCAN+rVV10": -2.8, "HSE06-D3(BJ)": -3.9, "rev-vdW-DF2": -2.0, "RPBE": -2.1, "ωB97M-V": -5.5}, "spread_in_decades": 3.5}, {"celsius": 200, "log10_per_second": {"r²SCAN+rVV10": 0.5, "HSE06-D3(BJ)": -0.4, "rev-vdW-DF2": 1.1, "RPBE": 1.1, "ωB97M-V": -1.6}, "spread_in_decades": 2.7}, {"celsius": 300, "log10_per_second": {"r²SCAN+rVV10": 2.7, "HSE06-D3(BJ)": 1.9, "rev-vdW-DF2": 3.2, "RPBE": 3.1, "ωB97M-V": 0.9}, "spread_in_decades": 2.3}, {"celsius": 400, "log10_per_second": {"r²SCAN+rVV10": 4.2, "HSE06-D3(BJ)": 3.6, "rev-vdW-DF2": 4.6, "RPBE": 4.6, "ωB97M-V": 2.7}, "spread_in_decades": 1.9}]}]}, "states": {"about": "All of these are r²SCAN+rVV10's, unless a key names another method. An atom's number is its place in the cell, and a bonded neighbour is any atom within about 1.3 times the sum of the covalent radii, which at a saddle can be a mere contact. Energies count from the surface before the step, with any arriving gas far away. An imaginary wavenumber is from DFT's curvature along a direction that the optimiser's model gave, so its size is a lower limit. Stiff vibrations are the harmonic ones above 1300 cm⁻¹, of the atoms around the reacting bonds alone. A slab's gap and edges are those of the whole thin slab at its k-points, surface states and underside included, so they aren't the material's own. Where a molecule has no bound empty level, its LUMO is a state of its box. The dipole is the whole cell's, and is positive where its positive end is on top.", "in_order": [{"state": "the surface before the step", "is": "a minimum", "energy_eV": 0.0, "lengths_Å": {"H174–C181": 3.67, "O173–H174": 0.97, "Ga180–C181": 1.96}, "bonded_neighbours_Å": {"O173": "H174 0.97, Sn144 2.01", "H174": "O173 0.97", "Ga180": "O160 1.95, O170 2.03, C185 1.96, C181 1.96", "C181": "H182 1.09, H183 1.09, H184 1.09, Ga180 1.96"}, "bader_charges_e": {"O173": -1.24, "H174": 0.59, "Ga180": 1.54, "C181": -0.42}, "gap_eV": {"r²SCAN+rVV10": 1.48, "HSE06-D3(BJ)": 2.23}, "band_edges_from_the_vacuum_eV": {"r²SCAN+rVV10": {"highest_filled": -6.6, "lowest_empty": -5.11}, "HSE06-D3(BJ)": {"highest_filled": -7.16, "lowest_empty": -4.92}}, "dipole_e_Å": 0.05}, {"state": "the path's start", "is": "a minimum", "energy_eV": 0.2, "lengths_Å": {"H174–C181": 2.76, "O173–H174": 1.03, "Ga180–C181": 1.96}, "other_bonds_since_the_reactants": "H167–O173 formed, and O161–H167 parted"}, {"state": "the saddle", "is": "a saddle", "energy_eV": 1.28, "lengths_Å": {"H174–C181": 1.36, "O173–H174": 1.32, "Ga180–C181": 2.12}, "angles_deg": {"O173–H174–C181": 159, "Ga180–C181–H174": 81}, "imaginary_wavenumber_per_cm": 1115, "bonded_neighbours_Å": {"O173": "H167 0.97, Sn144 2.09", "H174": "C181 1.36", "Ga180": "O160 1.87, O170 1.93, C185 1.94, C181 2.12", "C181": "H182 1.09, H183 1.09, H184 1.10, H174 1.36, Ga180 2.12"}, "bader_charges_e": {"O173": -1.22, "H174": 0.47, "Ga180": 1.65, "C181": -0.53}, "gap_eV": {"r²SCAN+rVV10": 2.03, "HSE06-D3(BJ)": 3.09}, "dipole_e_Å": 0.48, "other_bonds_since_the_reactants": "H167–O173 formed, and O161–H167 parted"}, {"state": "the path's end", "is": "a minimum", "energy_eV": 0.67, "lengths_Å": {"H174–C181": 1.1, "O173–H174": 2.36, "Ga180–C181": 2.68}, "bonded_neighbours_Å": {"O173": "H167 0.96, Sn144 2.02", "H174": "C181 1.10", "Ga180": "O160 1.82, O170 1.86, C185 1.92", "C181": "H182 1.09, H183 1.09, H184 1.09, H174 1.10"}, "bader_charges_e": {"O173": -1.24, "H174": 0.02, "Ga180": 1.66, "C181": -0.07}, "gap_eV": {"r²SCAN+rVV10": 1.95, "HSE06-D3(BJ)": 3.01}, "dipole_e_Å": 0.58, "other_bonds_since_the_reactants": "H167–O173 formed, and O161–H167 parted"}, {"state": "the surface after the step", "is": "a minimum", "stiff_vibrations_per_cm": [1343, 1450, 1456, 2616, 3048, 3133, 3134, 3687], "bonded_neighbours_Å": {"O173": "H167 0.97, Sn144 2.02", "Ga180": "O170 1.86, O160 1.90, O168 2.10, C185 1.93"}, "bader_charges_e": {"O173": -1.22, "Ga180": 1.71}, "gap_eV": {"r²SCAN+rVV10": 2.11, "HSE06-D3(BJ)": 3.18}, "band_edges_from_the_vacuum_eV": {"r²SCAN+rVV10": {"highest_filled": -6.83, "lowest_empty": -4.72}, "HSE06-D3(BJ)": {"highest_filled": -7.7, "lowest_empty": -4.52}}, "dipole_e_Å": 0.35, "other_bonds_since_the_reactants": "H167–O173 and O168–Ga180 formed, and O161–H167 parted"}, {"state": "the leaving gas", "is": "a molecule of CH₄", "lengths_Å": {"H174–C181": 1.09}, "bonded_neighbours_Å": {"H174": "C181 1.09", "C181": "H183 1.09, H182 1.09, H184 1.09, H174 1.09"}, "bader_charges_e": {"H174": -0.01, "C181": 0.02}, "homo_lumo_gap_eV": {"r²SCAN+rVV10": 9.74, "HSE06-D3(BJ)": 10.18}}]}, "structures": {"about": "Positions in Å of the reacting groups and the atoms that hold them, with the vacuum along +z. The slab is periodic in its plane, so two bonded atoms may be printed a cell apart. The minima and saddles are r²SCAN+rVV10's.", "the path's start": "Sn144 5.90 8.29 18.43; O160 6.69 12.76 19.81; H167 4.68 8.01 20.73; O170 8.36 10.47 20.58; O173 5.39 8.66 20.50; H174 4.90 9.55 20.38; Ga180 7.28 11.97 21.47; C181 5.83 11.11 22.46; H182 6.07 10.07 22.70; H183 4.88 11.14 21.94; H184 5.73 11.65 23.41; C185 8.47 13.20 22.43", "the saddle": "Sn144 5.91 8.31 18.50; O160 6.68 12.69 19.82; H167 5.21 8.03 20.96; O170 8.35 10.26 20.54; O173 5.91 8.59 20.58; H174 5.82 9.76 21.18; Ga180 7.20 11.64 21.27; C181 5.51 10.69 22.12; H182 5.87 10.39 23.11; H183 4.54 10.23 21.93; H184 5.18 11.73 22.15; C185 8.11 12.61 22.69", "the path's end": "Sn144 5.91 8.30 18.53; O160 6.70 12.77 19.82; H167 5.70 7.85 21.03; O170 8.15 10.22 20.56; O173 6.09 8.57 20.52; H174 5.73 10.58 21.70; Ga180 7.56 11.88 21.15; C181 5.31 11.25 22.46; H182 5.84 11.18 23.41; H183 4.29 10.88 22.56; H184 5.23 12.29 22.13; C185 8.31 12.69 22.73"}, "notes_on_the_results": {"doubts": ["By the path's start, O161–H167 parted too. The equation doesn't show that, and the energies include it."]}, "run_times": ["search for the lowest product with the learned potential PET-MAD and D3(BJ), 2 runs (188 to 193 atoms): 911 to 1,245 s each on 16 vCPUs (AMD EPYC).", "first guesses at the step's saddles with the learned potential PET-MAD and D3(BJ), 2 runs (188 to 193 atoms): 929 to 932 s each on 16 vCPUs (AMD EPYC).", "relaxations with a learned potential, and not DFT, 2 runs (183 to 188 atoms): 21 to 56 s each on one shared H100.", "checks of the proposed structures with the learned potential PET-MAD and D3(BJ), 3 runs (188 to 193 atoms): 64 to 251 s each on 8 vCPUs (AMD EPYC, Intel Xeon).", "r²SCAN+rVV10 relaxation in our DFT code, with the learned potential PET-MAD choosing the steps, 12 runs (180 to 188 atoms): 57 to 360 s each on 16 vCPUs (AMD EPYC, Intel Xeon).", "r²SCAN+rVV10 single point in our DFT code, with a search for lower electronic states, 16 runs (180 to 188 atoms): 69 to 319 s each on 16 vCPUs (AMD EPYC, Intel Xeon).", "r²SCAN+rVV10 relaxation of a molecule in our DFT code, with the learned potential PET-MAD choosing the steps, 3 runs (5 to 13 atoms): 22 to 44 s each on 8 vCPUs (AMD EPYC).", "r²SCAN+rVV10 single point of a molecule in our DFT code, with a search for lower electronic states, 3 runs (5 to 13 atoms): 19 to 37 s each on 8 vCPUs (AMD EPYC).", "relaxations with the learned potential PET-MAD and D3(BJ), 2 runs (183 to 188 atoms): 91 to 342 s each on 16 vCPUs (AMD EPYC).", "search for the step's paths with the learned potential PET-MAD and D3(BJ) (188 atoms): 4,900 s on 16 vCPUs (Intel Xeon).", "searches for saddles and their ends with a learned potential, and not DFT, 3 runs (188 atoms): 44 to 363 s each on one shared H100.", "turning groups about their bonds, with no energies: 3 s on 4 vCPUs (AMD EPYC).", "r²SCAN+rVV10 search for saddles and their ends in our DFT code, with the learned potential PET-MAD choosing the steps (188 atoms): 10,417 s on 16 vCPUs (Intel Xeon).", "rev-vdW-DF2 single point in our DFT code, with a search for lower electronic states, 2 runs (183 to 188 atoms): 73 to 185 s each on 16 vCPUs (AMD EPYC, Intel Xeon).", "RPBE single point in our DFT code, with a search for lower electronic states, 2 runs (183 to 188 atoms): 63 to 83 s each on 16 vCPUs (AMD EPYC, Intel Xeon).", "HSE06-D3(BJ) single point in our DFT code, with a search for lower electronic states, 2 runs (183 to 188 atoms): 19 s each on one H100.", "ωB97M-V single point in our DFT code, with a search for lower electronic states, 2 runs (183 to 188 atoms): 34 to 35 s each on one H100.", "rev-vdW-DF2 single point of a molecule in our DFT code, with a search for lower electronic states (5 atoms): 17 s on 8 vCPUs (AMD EPYC).", "RPBE single point of a molecule in our DFT code, with a search for lower electronic states (5 atoms): 7 s on 8 vCPUs (AMD EPYC).", "HSE06-D3(BJ) single point of a molecule in our DFT code, with a search for lower electronic states (5 atoms): 14 s on 8 vCPUs (AMD EPYC).", "ωB97M-V single point of a molecule in our DFT code, with a search for lower electronic states (5 atoms): 47 s on 8 vCPUs (AMD EPYC).", "rev-vdW-DF2 single points on 3 structures in our DFT code, with a search for lower electronic states (188 atoms): 485 s on 16 vCPUs (Intel Xeon).", "RPBE single points on 3 structures in our DFT code, with a search for lower electronic states (188 atoms): 237 s on 16 vCPUs (Intel Xeon).", "HSE06-D3(BJ) single points on 3 structures in our DFT code, with a search for lower electronic states (188 atoms): 95 s on one H100.", "ωB97M-V single points on 3 structures in our DFT code, with a search for lower electronic states (188 atoms): 102 s on one H100.", "r²SCAN+rVV10 force constants by finite differences in our DFT code, 4 runs (183 to 188 atoms): 738 to 1,798 s each on 16 vCPUs (AMD EPYC, Intel Xeon).", "r²SCAN+rVV10 force constants by finite differences in our DFT code (5 atoms): 91 s on 8 vCPUs (AMD EPYC)."]}